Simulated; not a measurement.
{"formula": "LuCuB5O10", "space_group": "Ibam", "property": "electronic permittivity and Born charges", "method": {"name": "HSE06 perturbation theory, with the ions held, on the structure from r²SCAN, in its magnetic order", "program": "dft", "known_error": "In our tests of HSE06 on 15 magnetic insulators, beside four in which it gave no value or didn't finish, the electronic permittivity was typically 6% from the measured one, and no crystal's mean error was much over 10%, except in two compounds of Eu, whose values were 20 and 51% too high."}, "notes": ["The indices and the reflectance, at normal incidence, hold well below the gap and above the vibrations, and the polarisability is by Clausius and Mossotti's relation. A single permittivity is a mean over directions, and the single index and the reflectance follow from the mean electronic permittivity. The principal indices are listed lowest first, and the birefringence is their spread.", "Tensors have x along a and y in the plane of a and b, and a Born tensor is that of the atom at its site's listed position, with a row for each direction of the field. An element's sites are numbered in the structure's order.", "The structure's stability wasn't tested in HSE06.", "The remaining notes are on the crystal's structure and ground state.", "r²SCAN can choose the wrong magnetic order, or give one to a crystal that really has none."], "caution": "The crystal's structure or ground state is in some doubt; see the notes after the results.", "structure": {"cell": {"a": 6.175, "b": 8.477, "c": 12.595}, "sites": [["Lu", "4a", 0, 0, 0.25], ["Cu", "4c", 0, 0, 0], ["B", "4b", 0.5, 0, 0.25], ["B", "16k", 0.1175, 0.3078, 0.0993], ["O", "8j", 0.1486, 0.3747, 0], ["O", "16k", 0.064, 0.1553, 0.112], ["O", "16k", 0.151, 0.4052, 0.1863]], "relaxed_in": "r²SCAN", "starting_structure": "a measured one from the Crystallography Open Database"}, "values": {"electronic_permittivity": 2.99, "refractive_index": 1.73, "principal_refractive_indices": [1.639, 1.771, 1.771], "birefringence": 0.132, "reflectance_below_the_gap": 0.071, "electronic_polarisability_Å3_per_formula_unit": 15.7, "electronic_permittivity_tensor": [[2.69, 0, 0], [0, 3.14, 0], [0, 0, 3.14]], "born_charges_e": [{"site": "Lu", "mean": 3.85, "tensor": [[3.72, 0, 0], [0, 3.42, 0], [0, 0, 4.41]]}, {"site": "Cu", "mean": 2.02, "tensor": [[1.7, 0.06, 0], [-0.04, 2.41, 0], [0, 0, 1.94]]}, {"site": "B1", "mean": 2.76, "tensor": [[2.71, 0, 0], [0, 2.7, 0], [0, 0, 2.89]]}, {"site": "B2", "mean": 2.33, "tensor": [[1.19, 0.61, -0.14], [0.58, 2.96, 0.22], [-0.05, 0.04, 2.85]]}, {"site": "O1", "mean": -1.68, "tensor": [[-0.98, -0.32, 0], [-0.31, -1.33, 0], [0, 0, -2.75]]}, {"site": "O2", "mean": -1.78, "tensor": [[-1.12, -0.48, 0.04], [-0.43, -2.53, 0.22], [0.05, 0.17, -1.7]]}, {"site": "O3", "mean": -1.86, "tensor": [[-1.61, 0.07, 0.11], [-0.02, -1.89, -0.96], [0.06, -0.88, -2.09]]}]}, "ground_state": {"method": "r²SCAN", "program": "dft", "energy_above_hull_meV_per_atom": 21, "magnetic_order": "ferromagnetic", "kind_of_order_is_decided_in_this_method": false}, "notes_on_the_results": {"notes": ["The remaining notes are on the crystal's structure and ground state.", "The crystal's relaxation began in space group Iba2 with 34 atoms in the primitive cell, and ended within 0.03 Å of the higher symmetry of space group Ibam.", "The magnetic order is undecided, since the lowest states are too close to rank with confidence.", "The gap depends on the order: in r²SCAN and on the same k-points, another state, with opposed spins and no net moment, has a gap that is 0.12 eV wider.", "Without a U, the gap in r²SCAN of a compound with moments on an open d shell can be several times too narrow."]}, "run_times": {"this_property": ["HSE06 single point (34 atoms, 16 k-points, spin-polarised): 83 s on 16 vCPUs (Intel Xeon).", "HSE06 DFPT permittivity and Born charges with their ground state (34 atoms, 16 k-points, further k-points of its own for the field's response, spin-polarised): 8.0 min on 32 vCPUs (Intel Xeon).", "Together these used 4.6 vCPU-hours."]}}